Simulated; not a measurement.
{"title": "On NiCl₂(10-14), Hdmae hands one dmae to one Ni atom, and leaves with one of the surface's halogen atoms", "sort": "barrier of a ligand exchange", "process": "A model of a step in thermal atomic layer etching. Materials and reagents are varied systematically, so this pair needn't be a known or workable etch.", "equation": "Cl* + Hdmae → dmae* + HCl", "notation": "A star marks what is bound to the surface. Each gas is the one written molecule, though some would condense or form dimers, as those of Al and Ga do strongly. dmae is 2-dimethylaminoethoxide.", "surface": "NiCl₂(10-14). The reacting atom is one of the top Ni atoms, chosen for its low coordination. It starts with 5 Cl as neighbours, of which no Cl is terminal. Only paths that hand the ligand to that atom were searched.", "series": [{"series": "On chlorides, heavier halides and chlorinated surfaces, Hdmae hands one dmae to a metal atom, and leaves with one of the surface's halogen atoms", "what_changes": "the surface", "here": "NiCl₂(10-14)"}, {"series": "On the (10-14) face of a dichloride of the CdCl₂ type, Hdmae hands one dmae to a metal atom, and leaves with one of the surface's halogen atoms", "what_changes": "the compound", "here": "NiCl₂"}, {"series": "On NiCl₂(10-14), HL hands one L to one Ni atom, and leaves with one of the surface's halogen atoms", "what_changes": "the ligand L", "here": "dmae"}], "method": {"slab": "The slab was cut from the crystal, at r²SCAN+rVV10's lattice, as a stoichiometric and nonpolar one whose ending the learned potential PET-MAD chose. Both its sides were relaxed in r²SCAN+rVV10 before its lowest atoms were held. Its ions start in high spin, all parallel. The searches for lower electronic states keep that order, and no Hubbard U is used. For this record DFT relaxed all but the 18 held atoms of the slab's 72 (Ni₂₄Cl₄₈), in a periodic cell of 12.48 by 12.48 Å at 112° (1.44 nm²) that is 27.5 Å high.", "dft": "Plane-wave PAW DFT, with a cutoff of 540 eV (around which the plane waves fade out), the Γ point alone, Gaussian smearing of 0.02 eV and a dipole correction. Each gas is one molecule in a box, at the same cutoff. Structures were converged on r²SCAN+rVV10's own forces, to 0.03 eV/Å unless a doubt says otherwise, by our optimiser, in which a learned potential only chooses the next point. Each energy is then a single point with a search for lower electronic states, magnetic ones included. The values in HSE06-D3(BJ), rev-vdW-DF2, RPBE and ωB97M-V are such single points on r²SCAN+rVV10's structures, and not those methods' own minima or saddles. RPBE has no dispersion term, so can put a state that dispersion binds, as it does a large adsorbed molecule, far too high.", "search": "Paths were searched with the potential PET-MAD (PET-MAD-S 1.6, learned from r²SCAN without spin), with D3(BJ) added. From 32 choices of reacting atoms it relaxed 194 poses with the bonds half made, tried to climb from 32 of them to saddles, and drove the bonds from 20 other starts, and found 8 paths, repeats included. The choices were of these sorts: H goes to a bridging Cl of the same Ni atom; H goes to a bridging Cl that isn't bonded to that Ni atom. 2 of the lowest paths were then tried in DFT. The record gives one that runs downhill from the gas if there is one, and otherwise the lowest, preferring those without side reactions. Each saddle has a negative curvature in DFT, and was followed down on both sides. A lower path, or another reaction altogether, may exist. Any barrier between the gas and the path's start wasn't searched for in DFT. Where a path's products lie above its saddle, it was ranked mostly by their energy in the potential. That potential was shown Mg in place of Ni, and Zn for the reacting atom. The potential also searched for deeper bound states, from about 30 starts in which the ligand had already passed. By the potential, none was deep enough for its rise to the products to exceed the path's largest.", "zero_point_terms": "They are harmonic, from the vibrations of 15 atoms at and around the reacting bonds, with all the others held. None is given for a value whose free molecule isn't wholly among those atoms.", "warnings": "The optimiser's points go through the program's interface for dynamics, which can warn of a trajectory's energy whenever the search jumps to an unrelated structure. A real change of electronic state at a given structure shows against its single point, and is then listed as a doubt."}, "known_errors": ["This sort missed our check against the temperatures at which chlorosilanes begin to exchange Cl for F on fluoride powders, which tests only an order. Over 14 cases, the path's highest point over the free reagent in r²SCAN+rVV10 put 16 of 22 like pairs (73%) in the measured order, where the mark was 75% and chance gives 50%. No other reagent or sort of surface was tested. Si(CH₃)₄, which doesn't react, lay above SiCl₄ on 5 of the 5 fluorides that have both values, where the mark was 5 of 6. No single step's measured barrier was found.", "A search with twice the effort and another seed led DFT to a highest saddle or a product over 0.1 eV lower in 8 of 28 repeated cases (by up to 1.19 eV), and to another sort of outcome in 3. On bare oxides alone, it found a lower one in 4 of 7. A finer k-mesh changed 14 cases' energies by 0.003 eV on average (0.4% of their mean size), and by at most 0.01.", "Molecules and crystals passed our check of the changes between like cases, against measured or tabulated enthalpies, which include the vibrations that these energies lack. r²SCAN+rVV10's mean errors, with their shares of the enthalpies' mean size, were 0.17 eV (5%) for 19 sublimations of halides, 0.10 eV (9%) for 13 gaseous dimers and adducts, 0.31 eV (33%) for 9 gas reactions that each exchange two to four F for Cl (half of it from InF₃ alone) and 0.33 eV (35%) for 4 reactions that form gaseous acetylacetonates. In the first two groups its values mostly lie above the enthalpies. On r²SCAN+rVV10's structures the four shares were 4, 8, 50 and 52% in HSE06-D3(BJ); 11, 10, 39 and 46% in rev-vdW-DF2; 43, 42, 41 and 53% in RPBE; 4, 5, 35 and 24% in ωB97M-V.", "Energies are electronic ones, extrapolated to no smearing, with no zero-point, thermal or entropy terms and no spin–orbit coupling. They hold for this slab and coverage, and the slab's size wasn't varied for this case."], "doubts": ["Some of these results are doubtful; see the notes after them."], "reacting_bonds": {"site_and_mechanism": "H goes to a bridging Cl of the same Ni atom", "bonds_to_form": ["O74–Ni23", "H73–Cl61"], "bonds_to_break": ["H73–O74"], "bonds_free_to_break_or_stay": ["Cl61–Ni23", "Cl61–Ni24"]}, "outcome": "One saddle was found on the path.", "values": [{"quantity": "barrier", "definition": "The energy of the saddle less that of the adsorbed complex. The path itself starts 0.69 eV above the latter, and no barrier between those two was calculated.", "eV": {"r²SCAN+rVV10": 1.72, "HSE06-D3(BJ)": 1.72, "rev-vdW-DF2": 1.51, "RPBE": 1.19, "ωB97M-V": 1.87}, "agreement": "The slab's 4 methods with dispersion span 0.36 eV, or 21% of r²SCAN+rVV10's value.", "zero_point_term_to_add_eV": {"r²SCAN+rVV10": -0.15}}, {"quantity": "saddle's energy from the gas", "definition": "The energy of the saddle less that of the reactants apart. It's negative where the saddle lies below the gas's level.", "eV": {"r²SCAN+rVV10": 0.13, "HSE06-D3(BJ)": 0.34, "rev-vdW-DF2": 0.19, "RPBE": 1.13, "ωB97M-V": 0.22}, "agreement": "The slab's 4 methods with dispersion agree on the sign, and span 0.21 eV, or 162% of r²SCAN+rVV10's value. RPBE, without dispersion, has the same sign as r²SCAN+rVV10."}, {"quantity": "reverse barrier", "definition": "The energy of the saddle less that of the path's end.", "eV": {"r²SCAN+rVV10": 0.85, "HSE06-D3(BJ)": 0.89, "rev-vdW-DF2": 0.77, "RPBE": 0.68, "ωB97M-V": 1.01}, "agreement": "The slab's 4 methods with dispersion span 0.24 eV, or 28% of r²SCAN+rVV10's value.", "zero_point_term_to_add_eV": {"r²SCAN+rVV10": -0.01}}, {"quantity": "adsorption energy", "definition": "The energy of the adsorbed complex less that of the reactants apart. It's negative where the gas binds, before it reacts. Only places near the reacting sites were searched.", "eV": {"r²SCAN+rVV10": -1.59, "HSE06-D3(BJ)": -1.37, "rev-vdW-DF2": -1.32, "RPBE": -0.06, "ωB97M-V": -1.65}, "agreement": "The slab's 4 methods with dispersion agree on the sign, and span 0.33 eV, or 21% of r²SCAN+rVV10's value. RPBE, without dispersion, has the same sign as r²SCAN+rVV10."}, {"quantity": "reaction energy", "definition": "The energy of the products apart less that of the reactants apart. It's negative where the step releases energy. The surface after was relaxed from this path's end, and may not be in its lowest form.", "eV": {"r²SCAN+rVV10": -0.38, "HSE06-D3(BJ)": -0.2, "rev-vdW-DF2": -0.29, "RPBE": 0.46, "ωB97M-V": -0.46}, "agreement": "The slab's 4 methods with dispersion agree on the sign, and span 0.26 eV, or 68% of r²SCAN+rVV10's value. RPBE, without dispersion, has the opposite sign to r²SCAN+rVV10."}, {"quantity": "reaction energy before anything leaves", "definition": "The energy of the path's end less that of the reactants apart.", "eV": {"r²SCAN+rVV10": -0.72, "HSE06-D3(BJ)": -0.55, "rev-vdW-DF2": -0.59, "RPBE": 0.45, "ωB97M-V": -0.78}, "agreement": "The slab's 4 methods with dispersion agree on the sign, and span 0.23 eV, or 32% of r²SCAN+rVV10's value. RPBE, without dispersion, has the opposite sign to r²SCAN+rVV10."}, {"quantity": "desorption energy of what leaves", "definition": "The energy of the products apart less that of the path's end. It includes the surface's relaxation afterwards, and no barrier to it was searched for.", "eV": {"r²SCAN+rVV10": 0.34, "HSE06-D3(BJ)": 0.35, "rev-vdW-DF2": 0.3, "RPBE": 0.01, "ωB97M-V": 0.33}, "agreement": "The slab's 4 methods with dispersion agree on the sign, and span 0.05 eV, or 15% of r²SCAN+rVV10's value.", "zero_point_term_to_add_eV": {"r²SCAN+rVV10": -0.04}}, {"quantity": "reaction energy once the surface has settled", "definition": "The same equation's energy, with the surface after in the lowest form that a separate search found for the ligand on that atom. It was relaxed by DFT, at a cutoff of 570 eV throughout, and no path to it was calculated. This record's doubts don't cover that form.", "eV": {"r²SCAN+rVV10": -0.74, "rev-vdW-DF2": -0.58, "RPBE": 0.3, "HSE06-D3(BJ)": -0.53, "ωB97M-V": -0.83}, "agreement": "The slab's 4 methods with dispersion agree on the sign, and span 0.30 eV, or 41% of r²SCAN+rVV10's value. RPBE, without dispersion, has the opposite sign to r²SCAN+rVV10."}], "rate_constants": {"about": "log₁₀ of rates in s⁻¹ over one saddle at one site, by harmonic transition-state theory. Each takes its method's energies, and r²SCAN+rVV10's quantum vibrations of the atoms that the zero-point terms cover, with those under 50 cm⁻¹ raised to that. The spread is that of the methods with dispersion. It isn't the whole error, since tunnelling, other paths, anharmonic motion and the other atoms' entropy are left out. None is given where a barrier is too low for the theory, or from a molecule that the method binds by under 3kT. They haven't been checked against measurements, and aren't rates of growth or etching.", "tables": [{"of": "From the adsorbed complex over the saddle. The molecule can desorb instead, so this doesn't rank gases by how readily they react.", "rates": [{"celsius": 150, "log10_per_second": {"r²SCAN+rVV10": -5.9, "HSE06-D3(BJ)": -5.8, "rev-vdW-DF2": -3.4, "RPBE": null, "ωB97M-V": -7.7}, "spread_in_decades": 4.3}, {"celsius": 250, "log10_per_second": {"r²SCAN+rVV10": -2.3, "HSE06-D3(BJ)": -2.2, "rev-vdW-DF2": -0.2, "RPBE": null, "ωB97M-V": -3.8}, "spread_in_decades": 3.6}, {"celsius": 350, "log10_per_second": {"r²SCAN+rVV10": 0.2, "HSE06-D3(BJ)": 0.2, "rev-vdW-DF2": 1.9, "RPBE": null, "ωB97M-V": -1.1}, "spread_in_decades": 3.0}]}, {"of": "Backwards from the path's end over the saddle. The molecule can desorb instead, so this doesn't rank gases by how readily they react.", "rates": [{"celsius": 150, "log10_per_second": {"r²SCAN+rVV10": 1.7, "HSE06-D3(BJ)": 1.2, "rev-vdW-DF2": 2.7, "RPBE": null, "ωB97M-V": -0.1}, "spread_in_decades": 2.8}, {"celsius": 250, "log10_per_second": {"r²SCAN+rVV10": 3.6, "HSE06-D3(BJ)": 3.2, "rev-vdW-DF2": 4.4, "RPBE": null, "ωB97M-V": 2.1}, "spread_in_decades": 2.3}, {"celsius": 350, "log10_per_second": {"r²SCAN+rVV10": 4.9, "HSE06-D3(BJ)": 4.5, "rev-vdW-DF2": 5.5, "RPBE": null, "ωB97M-V": 3.6}, "spread_in_decades": 1.9}]}]}, "notes": ["Where two minima follow each other on the path, the saddle between them wasn't located. They can differ in conformation or in bonding.", "The potential also found a route to the products apart with no saddle, whose top it puts at +0.1 eV, so the gas may be able to leave without crossing this one.", "HSE06-D3(BJ)'s values are less sure, since the program warned of the saddle (dispersion reference change).", "D3's coefficients for Ni switch near these structures, by a step of about 0.05 eV for each such atom, so HSE06-D3(BJ)'s values, and any that build on them, are less sure."], "states": {"about": "All of these are r²SCAN+rVV10's, unless a key names another method. An atom's number is its place in the cell, and a bonded neighbour is any atom within about 1.3 times the sum of the covalent radii, which at a saddle can be a mere contact. Energies count from the surface before the step, with any arriving gas far away. An imaginary wavenumber is from DFT's curvature along a direction that the optimiser's model gave, so its size is a lower limit. Stiff vibrations are the harmonic ones above 1300 cm⁻¹, of the atoms around the reacting bonds alone. Atoms' moments are Hirshfeld's. A slab's gap and edges are those of the whole thin slab at its k-points, surface states and underside included, so they aren't the material's own. Where a molecule has no bound empty level, its LUMO is a state of its box. The dipole is the whole cell's, and is positive where its positive end is on top.", "in_order": [{"state": "the surface before the step", "is": "a minimum", "lengths_Å": {"Cl61–Ni23": 2.3, "Cl61–Ni24": 2.3}, "bonded_neighbours_Å": {"Ni23": "Cl66 2.30, Cl61 2.30, Cl48 2.32, Cl57 2.41, Cl58 2.41", "Ni24": "Cl62 2.30, Cl61 2.30, Cl59 2.33, Cl58 2.41, Cl60 2.41", "Cl61": "Ni24 2.30, Ni23 2.30"}, "bader_charges_e": {"Ni23": 1.11, "Ni24": 1.11, "Cl61": -0.57}, "moments_muB": {"cell": 48.0, "Ni23": 1.62}, "gap_eV": {"r²SCAN+rVV10": 1.77, "HSE06-D3(BJ)": 3.66}, "band_edges_from_the_vacuum_eV": {"r²SCAN+rVV10": {"highest_filled": -6.74, "lowest_empty": -4.97}, "HSE06-D3(BJ)": {"highest_filled": -7.54, "lowest_empty": -3.88}}, "dipole_e_Å": 0.0}, {"state": "the arriving gas", "is": "a molecule of C₄H₁₁NO", "lengths_Å": {"H73–O74": 0.97}, "stiff_vibrations_per_cm": [1333, 1435, 1513, 2965, 3061, 3663], "bonded_neighbours_Å": {"H73": "O74 0.97", "O74": "H73 0.97, C75 1.41"}, "bader_charges_e": {"H73": 0.57, "O74": -1.14}, "homo_lumo_gap_eV": {"r²SCAN+rVV10": 5.39, "HSE06-D3(BJ)": 5.81}}, {"state": "the adsorbed complex", "is": "a minimum off the path, the lowest that was found with the gas whole, which may lie at another site", "energy_eV": -1.59, "lengths_Å": {"H73–O74": 0.97, "O74–Ni22": 2.08, "N77–Ni23": 2.2}, "stiff_vibrations_per_cm": [1452, 1488, 3043, 3107, 3646], "bonded_neighbours_Å": {"Ni22": "O74 2.08, Cl66 2.33, Cl46 2.37, Cl65 2.40, Cl57 2.42, Cl55 2.45", "Ni23": "N77 2.20, Cl66 2.34, Cl61 2.36, Cl57 2.43, Cl58 2.49, Cl48 2.54", "H73": "O74 0.97", "O74": "H73 0.97, C75 1.44, Ni22 2.08", "N77": "C78 1.48, C79 1.48, C76 1.49, Ni23 2.20"}, "bader_charges_e": {"Ni22": 1.16, "Ni23": 1.12, "H73": 0.6, "O74": -1.13, "N77": -1.01, "sum over the atoms from the gas": 0.18}, "moments_muB": {"cell": 48.0, "Ni23": 1.6}, "gap_eV": {"r²SCAN+rVV10": 1.61, "HSE06-D3(BJ)": 3.5}, "dipole_e_Å": 1.1, "other_bonds_since_the_reactants": "Ni22–O74 and Ni23–N77 formed"}, {"state": "the path's start", "is": "a minimum", "energy_eV": -0.9, "lengths_Å": {"O74–Ni23": 3.74, "H73–Cl61": 1.86, "H73–O74": 1.0, "Cl61–Ni23": 2.24, "Cl61–Ni24": 3.56}, "other_bonds_since_the_reactants": "Ni24–O74 and Ni24–N77 formed, and Ni24–Cl59 parted"}, {"state": "intermediate 1", "is": "a minimum", "energy_eV": -0.86, "lengths_Å": {"O74–Ni23": 3.39, "H73–Cl61": 1.96, "H73–O74": 0.99, "Cl61–Ni23": 2.25, "Cl61–Ni24": 3.5}, "other_bonds_since_the_reactants": "Ni24–O74 and Ni24–N77 formed, and Ni24–Cl59 parted"}, {"state": "the saddle", "is": "a saddle", "energy_eV": 0.13, "lengths_Å": {"O74–Ni23": 2.18, "H73–Cl61": 1.49, "H73–O74": 1.2, "Cl61–Ni23": 3.24, "Cl61–Ni24": 3.75}, "angles_deg": {"H73–O74–Ni23": 91, "Cl61–Ni23–O74": 55, "O74–H73–Cl61": 164, "Ni23–Cl61–H73": 48, "Ni24–Cl61–H73": 35}, "imaginary_wavenumber_per_cm": 81, "stiff_vibrations_per_cm": [1384, 1501, 3009, 3055], "bonded_neighbours_Å": {"Ni23": "O74 2.18, Cl66 2.31, Cl48 2.34, Cl57 2.37, Cl58 2.38", "Ni24": "O74 2.07, N77 2.14, Cl60 2.38, Cl62 2.38, Cl58 2.41", "Cl61": "H73 1.49", "H73": "O74 1.20, Cl61 1.49", "O74": "H73 1.20, C75 1.42, Ni24 2.07, Ni23 2.18"}, "bader_charges_e": {"Ni23": 1.15, "Ni24": 1.16, "Cl61": -0.62, "H73": 0.53, "O74": -1.17}, "moments_muB": {"cell": 48.0, "Ni23": 1.64}, "gap_eV": {"r²SCAN+rVV10": 1.45, "HSE06-D3(BJ)": 3.09}, "dipole_e_Å": 1.0, "other_bonds_since_the_reactants": "Ni24–N77 formed"}, {"state": "the path's end", "is": "a minimum", "energy_eV": -0.72, "lengths_Å": {"O74–Ni23": 1.97, "H73–Cl61": 1.3, "H73–O74": 5.08, "Cl61–Ni23": 5.98, "Cl61–Ni24": 5.47}, "stiff_vibrations_per_cm": [1359, 1487, 2722, 2983, 3028], "bonded_neighbours_Å": {"Ni23": "O74 1.97, Cl48 2.31, Cl66 2.32, Cl58 2.39, Cl57 2.46", "Ni24": "O74 2.01, N77 2.14, Cl58 2.43, Cl62 2.45, Cl60 2.47, Cl59 2.48", "Cl61": "H73 1.30", "H73": "Cl61 1.30", "O74": "C75 1.41, Ni23 1.97, Ni24 2.01"}, "bader_charges_e": {"Ni23": 1.15, "Ni24": 1.16, "Cl61": -0.36, "H73": 0.33, "O74": -1.13}, "moments_muB": {"cell": 48.0, "Ni23": 1.63}, "gap_eV": {"r²SCAN+rVV10": 1.49, "HSE06-D3(BJ)": 3.48}, "dipole_e_Å": 0.59, "other_bonds_since_the_reactants": "Ni24–O74 and Ni24–N77 formed"}, {"state": "the surface after the step", "is": "a minimum", "lengths_Å": {"O74–Ni23": 1.97}, "stiff_vibrations_per_cm": [1360, 1485, 2983, 3026], "bonded_neighbours_Å": {"Ni23": "O74 1.97, Cl48 2.31, Cl66 2.33, Cl58 2.38, Cl57 2.46", "Ni24": "O74 2.01, N77 2.15, Cl62 2.40, Cl58 2.45, Cl59 2.47, Cl60 2.48", "O74": "C75 1.41, Ni23 1.97, Ni24 2.01"}, "bader_charges_e": {"Ni23": 1.15, "Ni24": 1.16, "O74": -1.13}, "moments_muB": {"cell": 48.0, "Ni23": 1.63}, "gap_eV": {"r²SCAN+rVV10": 1.48, "HSE06-D3(BJ)": 3.47}, "band_edges_from_the_vacuum_eV": {"r²SCAN+rVV10": {"highest_filled": -5.61, "lowest_empty": -4.13}, "HSE06-D3(BJ)": {"highest_filled": -6.54, "lowest_empty": -3.07}}, "dipole_e_Å": 0.78, "other_bonds_since_the_reactants": "Ni24–O74 and Ni24–N77 formed"}, {"state": "the leaving gas", "is": "a molecule of HCl", "lengths_Å": {"H73–Cl61": 1.28}, "stiff_vibrations_per_cm": [2971], "bonded_neighbours_Å": {"Cl61": "H73 1.28", "H73": "Cl61 1.28"}, "bader_charges_e": {"Cl61": -0.29, "H73": 0.29}, "homo_lumo_gap_eV": {"r²SCAN+rVV10": 7.77, "HSE06-D3(BJ)": 8.29}}]}, "structures": {"about": "Positions in Å of the reacting groups and the atoms that hold them, with the vacuum along +z. The minima and saddles are r²SCAN+rVV10's. The slab is periodic in its plane, so two bonded atoms may be printed a cell apart.", "the path's start": "Ni23 9.49 1.95 13.46; Ni24 13.06 0.41 14.58; Cl48 9.71 2.09 11.17; Cl57 9.17 4.35 13.57; Cl58 11.93 2.34 13.67; Cl59 12.64 0.17 11.26; Cl60 15.16 0.63 13.54; Cl61 9.67 -0.26 13.75; Cl62 13.48 -1.88 14.51; Cl66 7.23 1.85 13.92; H73 10.73 -0.16 15.28; O74 11.55 -0.07 15.85; C75 11.37 0.80 16.97; C76 12.43 1.88 16.93; N77 13.68 1.37 16.32; C78 14.61 2.50 16.12; C79 14.31 0.36 17.19; H80 11.45 0.19 17.88; H81 10.37 1.25 16.95; H82 12.63 2.26 17.94; H83 12.11 2.71 16.30; H84 15.56 2.13 15.75; H85 14.18 3.19 15.39; H86 14.77 3.02 17.07; H87 15.23 0.01 16.71; H88 14.56 0.79 18.16; H89 13.65 -0.49 17.32", "the saddle": "Ni23 10.03 2.45 13.83; Ni24 13.02 0.79 14.28; Cl48 9.87 2.24 11.51; Cl57 9.36 4.72 13.65; Cl58 12.33 3.01 13.62; Cl59 12.71 0.40 11.66; Cl60 15.31 0.81 13.64; Cl61 9.71 -0.75 13.43; Cl62 13.37 -1.56 14.45; Cl66 7.82 2.10 14.42; H73 10.46 0.05 14.43; O74 11.07 0.93 14.98; C75 11.08 0.85 16.40; C76 12.18 1.77 16.88; N77 13.48 1.39 16.28; C78 14.39 2.56 16.32; C79 14.09 0.30 17.04; H80 11.26 -0.19 16.70; H81 10.11 1.16 16.81; H82 12.26 1.77 17.98; H83 11.95 2.79 16.56; H84 15.36 2.27 15.93; H85 13.99 3.37 15.72; H86 14.51 2.90 17.36; H87 15.02 -0.01 16.56; H88 14.32 0.64 18.06; H89 13.43 -0.56 17.08", "the path's end": "Ni23 9.76 1.98 13.46; Ni24 12.46 0.20 13.75; Cl48 9.75 2.09 11.15; Cl57 9.17 4.36 13.54; Cl58 12.07 2.59 13.52; Cl59 12.60 0.21 11.27; Cl60 14.91 0.45 13.62; Cl61 13.13 -4.55 16.38; Cl62 13.06 -2.18 13.65; Cl66 7.50 1.70 13.91; H73 13.12 -3.89 15.27; O74 10.45 0.15 13.74; C75 10.08 -0.40 14.99; C76 10.80 0.37 16.09; N77 12.27 0.29 15.88; C78 12.95 1.45 16.47; C79 12.79 -0.92 16.55; H80 10.36 -1.46 15.01; H81 9.00 -0.34 15.14; H82 10.54 0.01 17.09; H83 10.51 1.42 16.03; H84 14.02 1.38 16.28; H85 12.58 2.37 16.03; H86 12.78 1.47 17.56; H87 13.84 -1.07 16.30; H88 12.68 -0.81 17.64; H89 12.23 -1.80 16.23"}, "notes_on_the_results": {"doubts": ["The path's start lies 0.69 eV above the adsorbed complex. No path up to it was converged, so a higher saddle may lie there.", "Another proposed path, which might be lower, came to nothing in DFT. It reacted in another way first.", "In the adsorbed complex, from which the barrier counts, the gas is bonded to Ni22 and not to the reacting site. It binds there by 1.59 eV in r²SCAN+rVV10, so much of that value may be its release, and not the reaction's own barrier.", "This path leaves the surface 0.36 eV above its lowest form, so its reaction energy, and any rise to its products, overstate what the exchange has to cost."]}, "run_times": ["search for a molecule's low forms with the learned potential OrbMol-v2, 2 runs (2 to 17 atoms): 9 to 43 s each on 8 vCPUs (AMD EPYC).", "search for the step's paths with the learned potential PET-MAD and D3(BJ) (89 atoms): 2,838 s on 16 vCPUs (Intel Xeon).", "r²SCAN+rVV10 relaxation, with the learned potential PET-MAD choosing the steps, 15 runs (72 to 89 atoms): 124 to 1,328 s each on 16 vCPUs (AMD EPYC, Intel Xeon).", "r²SCAN+rVV10 single point, with a search for lower electronic states, 19 runs (72 to 89 atoms): 85 to 311 s each on 16 vCPUs (AMD EPYC, AMD EPYC 9755, Intel Xeon).", "r²SCAN+rVV10 relaxation of a molecule in the DFT code, with the learned potential PET-MAD choosing the steps, 3 runs (2 to 17 atoms): 15 to 102 s each on 8 vCPUs (AMD EPYC, Intel Xeon).", "r²SCAN+rVV10 single point of a molecule in the DFT code, with a search for lower electronic states, 5 runs (2 to 17 atoms): 13 to 51 s each on 8 vCPUs (AMD EPYC, AMD EPYC 9755).", "r²SCAN+rVV10 search for saddles and their ends in the DFT code, with the learned potential PET-MAD choosing the steps (89 atoms): 14,570 s on 16 vCPUs (AMD EPYC).", "rev-vdW-DF2 single point of a molecule in the DFT code, with a search for lower electronic states, 4 runs (2 to 17 atoms): 12 to 35 s each on 8 vCPUs (AMD EPYC).", "RPBE single point of a molecule in the DFT code, with a search for lower electronic states, 4 runs (2 to 17 atoms): 9 to 18 s each on 8 vCPUs (AMD EPYC, AMD EPYC 9755).", "HSE06-D3(BJ) single point of a molecule in the DFT code, with a search for lower electronic states, 3 runs (2 to 17 atoms): 10 to 63 s each on 8 vCPUs (AMD EPYC, AMD EPYC 9755).", "ωB97M-V single point of a molecule in the DFT code, with a search for lower electronic states, 3 runs (2 to 17 atoms): 28 to 99 s each on 8 vCPUs (AMD EPYC).", "rev-vdW-DF2 single point, with a search for lower electronic states, 3 runs (72 to 87 atoms): 80 to 177 s each on 16 vCPUs (AMD EPYC, Intel Xeon).", "RPBE single point, with a search for lower electronic states, 3 runs (72 to 87 atoms): 45 to 78 s each on 16 vCPUs (AMD EPYC, Intel Xeon).", "HSE06-D3(BJ) single point, with a search for lower electronic states (72 atoms): 20 s on one H100.", "ωB97M-V single point, with a search for lower electronic states (72 atoms): 65 s on one H100.", "rev-vdW-DF2 single points on 4 structures in the DFT code, with a search for lower electronic states (89 atoms): 530 s on 16 vCPUs (Intel Xeon).", "RPBE single points on 4 structures in the DFT code, with a search for lower electronic states (89 atoms): 232 s on 16 vCPUs (Intel Xeon).", "HSE06-D3(BJ) single points on 4 structures in the DFT code, with a search for lower electronic states (89 atoms): 83 s on one H100.", "ωB97M-V single points on 4 structures in the DFT code, with a search for lower electronic states (89 atoms): 224 s on one H100.", "r²SCAN+rVV10 force constants by finite differences in the DFT code, 5 runs (72 to 89 atoms): 872 to 2,822 s each on 16 vCPUs (AMD EPYC, Intel Xeon).", "r²SCAN+rVV10 force constants by finite differences in the DFT code, 2 runs (2 to 17 atoms): 23 to 133 s each on 8 vCPUs (AMD EPYC).", "search for bound states with the learned potential PET-MAD and D3(BJ) (89 atoms): 189 s on 16 vCPUs (AMD EPYC).", "HSE06-D3(BJ) single point, with a search for lower electronic states, 2 runs (72 to 87 atoms): 25 to 26 s each on one H200.", "ωB97M-V single point, with a search for lower electronic states, 2 runs (72 to 87 atoms): 49 to 65 s each on one H200.", "search for low forms with the learned potential PET-MAD and D3(BJ), 2 runs (87 atoms): 886 to 1,002 s each on 16 vCPUs (AMD EPYC).", "anneals by molecular dynamics, and relaxations with a learned potential, and not DFT (87 atoms): 99 s on one shared H100.", "r²SCAN+rVV10 relaxation of a molecule in the DFT code, with the learned potential OrbMol-v2 choosing the steps, 2 runs (2 to 17 atoms): 13 to 22 s each on 16 vCPUs (AMD EPYC).", "HSE06-D3(BJ) single point of a molecule in the DFT code, with a search for lower electronic states (17 atoms): 17 s on one H200.", "ωB97M-V single point of a molecule in the DFT code, with a search for lower electronic states (17 atoms): 19 s on one H200."]}